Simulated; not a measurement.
{"formula": "FePd2Zn", "space_group": "P4/mmm", "property": "optical response and colour of a metal", "method": {"name": "r²SCAN", "program": "dft", "known_error": "In our tests on 21 metals, its reflectance near 633 nm missed the measured one by 4 percentage points in the median, but by 19 to 28 in copper, TiN and AuAl₂, and in an earlier test by 38 in VN."}, "notes": ["The spectrum is that of independent particles, without local fields or spin–orbit coupling. The free electrons' damping isn't calculated, but taken as 0.1 eV. The transitions between bands are smeared by 0.1 eV, and their lifetimes, which would smooth peaks and dips, are left out.", "A reflectance is a flat surface's at normal incidence, and the colour is that of its mirror reflection in daylight. They and ε are means over polarisations. The film is free-standing and has that mean ε, and the sunlight is AM1.5G. The sphere is far smaller than the wavelength, and a value for a range is a mean over photon energy. The dip is the lowest clear local minimum from 390 to 750 nm, and its place is only rough.", "These are the figures of the magnetic order that is given, and can change much with that order. The plasma energy and colour can be far off if the moments are false.", "The lowest plasmon is taken as the first energy at which ε₁ rises through zero with an ε₂ under 2, or under 5 if that zero is sharp.", "The remaining notes are on the crystal's structure and ground state.", "r²SCAN puts the magnetic metals Cr, Fe and Co too low in energy beside many of their compounds, so one that has been made can seem unstable, most of all where that element is among its competing phases.", "r²SCAN can give a metal moments that are too large, or that the real one lacks, and can choose the wrong order."], "values": {"unscreened_plasma_energy_of_free_electrons_eV": 6.26, "least_unscreened_plasma_energy_over_polarisations_eV": 5.85, "polarisation_of_plasmon_and_onset": "along c", "lowest_plasmon_eV": null, "interband_onset_eV": null, "reflectance_percent": {"450 nm": 57, "550 nm": 53, "633 nm": 57, "650 nm": 58}, "permittivity_at_633_nm": {"ε1": -4.2, "ε2": 17}, "dip_in_reflectance": {"wavelength_nm": 530, "reflectance_percent": 52}, "interband_ε2": {"0.5 eV": 34, "0.75 eV": 26, "1 eV": 24, "1.25 eV": 24, "1.5 eV": 23, "2 eV": 16, "3 eV": 14, "5 eV": 5.7}, "plasmonic_quality_−ε1/ε2_at_633_nm": 0.25, "colour_CIELAB": {"L*": 78, "a*": 3, "b*": -2, "C*": 4}, "sunlight_absorbed_by_an_opaque_piece_percent": 36, "daylight_through_a_10_nm_film_percent": 26, "width_of_hyperbolic_range_eV": 0.0, "absorption_of_a_small_sphere_in_water_um2_per_um3": {"400 to 700 nm": 16, "700 to 1350 nm": 5.2}, "mean_interband_ε2_from_800_to_2500_nm": 25}, "structure": {"cell": {"a": 2.797, "c": 7.076}, "sites": [["Fe", "1a", 0, 0, 0], ["Pd", "2h", 0.5, 0.5, 0.2528], ["Zn", "1b", 0, 0, 0.5]], "relaxed_in": "r²SCAN", "starting_structure": "a calculated one from the Alexandria database"}, "ground_state": {"method": "r²SCAN", "program": "dft", "energy_above_hull_meV_per_atom": 26, "magnetic_order": "ferromagnetic"}, "notes_on_the_results": {"notes": ["The free electrons' plasma energy is 6.26 eV (5.9 across c and 7.0 along c). The plasmon is given for light polarised along c, where the crystal conducts best. That polarisation's ε₁ first rises through zero at 9.37 eV, but with an ε₂ of 2.4 that is too damped to count as a plasmon. With such a loss a zero counts only if its width is under a fifth of its energy, and this one's width is more than that energy. That polarisation has no plasmon up to 24 eV.", "For light polarised along c, the ε₂ of the transitions between bands is already over 1 at 0.3 eV, the lowest energy that is looked at, so no onset is given.", "At 633 nm, depending on the polarisation, it reflects 54% across c and 61% along c, a contrast of 7 points.", "The absorption of a small sphere of it in water has no strong, clear peak between 0.5 and 5 eV, but rises to 85 μm² per μm³ by 5 eV. The sphere's plasmon needs ε₁ near −3.5 and a small ε₂.", "From 2.19 eV to 2.51 eV, ε₁ is negative for one polarisation and positive for another. But to count as hyperbolic it has to be larger in size than ε₂ in both, and no such range is 0.05 eV wide. Within that stretch it comes nearest at 2.36 eV, where ε is 1.2 + 18i across c and −4.8 + 15i along c."]}, "run_times": {"this_property": ["r²SCAN single point with independent-particle optics (4 atoms, 4,624 k-points, 2,312-point k-mesh for the optics, 68 bands, k·p interpolation between the k-points, spin-polarised): 3.1 min on 4 vCPUs (AMD EPYC)."]}}